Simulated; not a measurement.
{"formula": "NbS2Cl2", "space_group": "C2/m", "property": "each d shell's own U and V, and the gap and moments with them", "method": {"name": "linear response for U and V in r²SCAN, starting from the crystal as relaxed in r²SCAN+rVV10", "program": "dft", "settings": {"element": "Nb"}, "run_in": "r²SCAN+U+V", "as_run": ["The DFT code calculated U and V by linear response in r²SCAN, without spin and with no atom moved, and repeated that until they were self-consistent."], "by_quantity": ["band gap: r²SCAN with its own U and V"], "in_general": "U, the repulsion within a d shell, and V, that with the ligands' p shells, come from their occupations' response to shifted levels, self-consistently in r²SCAN, on the ground state's structure and magnetic order. A U belongs to its functional and orbitals, here the 2+ ions'. Gaps missed measured ones by 0.4 eV on average in chlorides, bromides and chalcogenides, and 1 in oxides. MnF₂'s is over 3 eV too narrow. The DFT code calculates the states, their responses and each U and V. Our own scripts take means, gaps and orbitals' shares from its outputs, and the middle of any V that it gives only as a range.", "caveats": ["U and V are calculated, but the orbitals on which they act were chosen here partly for giving gaps nearer to some measured ones, perhaps including this crystal's."]}, "notes": ["The DFT code calculated U and V by linear response in r²SCAN, without spin and with no atom moved, and repeated that until they were self-consistent."], "values": {"mean_U_by_linear_response_in_r²SCAN_in_eV": 3.34, "mean_V_to_the_ligands_by_linear_response_in_r²SCAN_in_eV": 0.25, "band_gap_by_r²SCAN+U+V_in_eV": 2.13, "band_gap_by_r²SCAN+U_with_its_own_U_and_no_V_in_eV": 2.14, "largest_moment_of_an_atom_by_r²SCAN+U+V_in_μB": 0}, "structure": {"cell": {"a": 6.258, "b": 11.107, "c": 6.666, "beta": 110.84}, "sites": [["Nb", "4g", 0, 0.129, 0], ["S", "4i", 0.1513, 0, 0.326], ["S", "4i", 0.3448, 0, 0.1413], ["Cl", "8j", 0.2235, 0.2075, 0.769]], "relaxed_in": "r²SCAN+rVV10", "starting_structure": "a measured one from the Crystallography Open Database"}, "notes_on_the_results": {"notes": ["U: Nb 3.34 eV. V: Nb–Cl 0.38 eV at 2.57 to 2.60 Å; Nb–S 0.09 to 0.13 eV at 2.49 Å.", "Raising the d levels of one Nb atom drives electrons out of its shell at 0.701 per eV with the potential held, and at 0.202 once the other electrons have responded. U is roughly the difference of those two rates' reciprocals.", "Occupations of the natural d orbitals, out of 1: Nb, 3.44 electrons, 0.55, 0.38, 0.30, 0.26, 0.23 of each spin.", "Band gap: U and V give 2.13 eV, the same U alone gives 2.14 eV, and plain r²SCAN gives 1.65 eV.", "Within 0.3 eV of the k-mesh's band edges, the valence band is 61% Nb d, 20% Cl p and 17% S p, and the conduction band 66% S p and 22% Nb d. Here d is counted on the 2+ ions' orbitals."]}, "run_times": {"this_calculation": ["r²SCAN+U+V self-consistent Hubbard parameters by DFPT with ground states and bands (10 atoms, 2×2×2 k-mesh, 8-point q-mesh): 2.0 min on 16 vCPUs (AMD EPYC)."]}}